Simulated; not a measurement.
{"formula": "Mg4RhPdSi2", "space_group": "P-6m2", "property": "relaxed structure and formation energy", "method": {"name": "r²SCAN", "program": "dft", "known_error": "On alloys and other crystals with few anions or none in our tests, it missed measured formation enthalpies by 0.05 eV per atom and volumes by 1.5% on average. Its competing phases and elements may have used any of our builds. Put on one zero, their energies agreed within 0.13 meV per atom in nine of ten, but about one magnetic run in fifty ended in another state."}, "notes": ["A learned potential took the relaxation's first steps, and DFT finished it. No distortion of lower symmetry was looked for, except any that an order of spins or orbitals brings, so the crystal may be unstable against one.", "The hull is built from a list of measured and predicted phases of these elements, in the same method. Most of those were relaxed by a learned potential and then loosely by DFT, which in a few left the potential's cell as it was.", "In our tests the cohesive energies of 22 transition metals missed by 0.4 eV per atom on average, and a compound carries its elements' errors in proportion.", "The states at the Fermi level are averaged over about 0.1 eV.", "A label such as Mg1 counts that element's sites, in the structure's order.", "Our list of phases has no other structure of this formula, so none was compared."], "structure": {"cell": {"a": 4.229, "c": 8.705}, "sites": [["Mg", "2g", 0, 0, 0.3335], ["Mg", "2h", "1/3", "2/3", 0.1606], ["Rh", "1a", 0, 0, 0], ["Pd", "1d", "1/3", "2/3", 0.5], ["Si", "1e", "2/3", "1/3", 0], ["Si", "1f", "2/3", "1/3", 0.5]], "relaxed_in": "r²SCAN", "before_relaxation": {"source": "a calculated one from the Open Quantum Materials Database", "space_group": "P-6m2", "cell": {"a": 4.259, "c": 8.696}, "sites": [["Mg", "2g", 0, 0, 0.3317], ["Mg", "2h", "1/3", "2/3", 0.162], ["Rh", "1a", 0, 0, 0], ["Pd", "1d", "1/3", "2/3", 0.5], ["Si", "1e", "2/3", "1/3", 0], ["Si", "1f", "2/3", "1/3", 0.5]]}}, "values": {"formation_energy_eV_per_atom": -0.528, "energy_above_hull_meV_per_atom": 9, "cohesive_energy_eV_per_atom": 3.74, "band_gap_eV": 0.0, "states_at_fermi_level_per_eV_per_atom": 0.17, "unenhanced_sommerfeld_coefficient_mJ_per_K2_per_mol_of_atoms": 0.4, "density_g_per_cm3": 4.47, "volume_Å3_per_atom": 16.86, "magnetic_order": "none", "dimensions_of_bonding": 3, "is_polar": false, "nearest_neighbours_Å": {"Pd–Si": 2.44, "Rh–Si": 2.44, "Mg–Mg": 2.8, "Mg–Si": 2.81}, "neighbours": {"Mg1": "3 Si at 2.84 Å, 3 Pd at 2.84 Å, 4 Mg (3 at 2.87 and 1 at 2.90 Å) and 1 Rh at 2.90 Å", "Mg2": "4 Mg (1 at 2.80 and 3 at 2.87 Å), 3 Si at 2.81 Å, 3 Rh at 2.81 Å and 1 Pd at 2.95 Å", "Rh": "3 Si at 2.44 Å and 8 Mg (6 at 2.81 and 2 at 2.90 Å)", "Pd": "3 Si at 2.44 Å and 8 Mg (6 at 2.84 and 2 at 2.95 Å)", "Si1": "3 Rh at 2.44 Å and 6 Mg at 2.81 Å", "Si2": "3 Pd at 2.44 Å and 6 Mg at 2.84 Å"}, "lowest_mixture_of_other_formulas": [{"formula": "MgRhSi", "space_group": "Pnma", "share_of_atoms": 0.375, "formation_energy_eV_per_atom": -0.745, "structure_is_from": "OQMD"}, {"formula": "Mg2Si", "space_group": "Fm-3m", "share_of_atoms": 0.263, "formation_energy_eV_per_atom": -0.204, "structure_is_from": "the Materials Project"}, {"formula": "Mg2Pd", "space_group": "Fd-3m", "share_of_atoms": 0.225, "formation_energy_eV_per_atom": -0.528, "structure_is_from": "the Materials Project"}, {"formula": "Mg4Pd4Si3", "space_group": "C2/c", "share_of_atoms": 0.138, "formation_energy_eV_per_atom": -0.617, "structure_is_by_analogy": true}], "energy_above_that_mixture_meV_per_atom": 9}, "notes_on_the_results": {"notes": ["The formation energy is relative to hcp Mg, fcc Rh, fcc Pd (ferromagnetic in r²SCAN, unlike the real metal; the moments lower that metal by about 10 meV per Pd atom) and diamond Si.", "No moments survive from a start with parallel spins."]}, "run_times": {"relaxation_and_ground_state": ["The learned potential PET-MAD, first guess at the structure, which DFT may not use (8 atoms): 10 s on 4 vCPUs (Intel Xeon).", "r²SCAN single point, 4 runs (8 atoms): from 7 s (81 k-points, spin-polarised) to 15 s (864 k-points) on 4 vCPUs (AMD EPYC), summing to 44 s.", "r²SCAN relaxation (8 atoms, 405 k-points, 6 steps): 19 s on 4 vCPUs (AMD EPYC).", "r²SCAN relaxation (8 atoms, 864 k-points, 5 steps): 14 s on 16 vCPUs (AMD EPYC).", "r²SCAN single point with band energies (8 atoms, 405 k-points, bands at 158 k-points): 25 s on 4 vCPUs (AMD EPYC).", "Together these used 10 vCPU-minutes."]}}